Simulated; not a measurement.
{"formula": "Eu2Zn2As3", "space_group": "C2/m", "property": "orbital make-up of the electronic states", "method": {"name": "r²SCAN, with Löwdin's projections of the states", "program": "our DFT code", "known_error": "In our tests on 61 crystals, our DFT code and VASP agreed within 0.05 eV on a centre and 1 point on a share nine times in ten, but another choice of orbitals often changes a share by 10 to 60% of itself, and typically moves a centre by 0.1 eV, or by 0.3 for an early metal's d and 0.7 for a metal's p."}, "notes": ["Our DFT code projects the states on free atoms' orbitals, made orthogonal by Löwdin's method, and our own script averages over energy, so counts and shares are approximate.", "A shell's centre is the mean energy of the middle 80% of its filled states, over all its element's atoms, and its marks are the means around their 10% and 90% points. Its count includes its share of the bonds, so a formally empty shell has one too.", "In our tests against measurement (in arXiv:1505.05245 and arXiv:2007.11150), r²SCAN put the d states of Zn and Cd 1.6 to 3.2 eV too high.", "Energies are from the Fermi level, and states are counted down to −12 eV, or −17 for Eu 5d, Zn 3d, As 4s and As 4p. A shell may have gaps between its marks, so its centre is a mean and needn't be a level. Weight in a distant band can pull a mark far out, and the centre too.", "Densities of states are of both spins, and are converged to about 5%, except beside narrow peaks and in dips. Those at the Fermi level are averaged over about 0.1 eV, so beside a steep edge they take in its tail.", "The rest of the states lies in shells that aren't named, such as most elements' outer s, or in no orbital, as between the atoms. Most metals' empty p shells aren't projected on, so their neighbours' counts and shares take in part of that weight.", "The d shell of Eu is wide enough to take in part of the neighbours' states, so its weight in the filled states and at the Fermi level can be too high.", "These states are calculated without spin–orbit coupling, which would split Eu 4f.", "The remaining notes are on the crystal's structure and ground state.", "r²SCAN can make the volume of a compound of divalent Eu 5% too small.", "r²SCAN can choose the wrong magnetic order in a metal."], "caution": "The crystal's structure or ground state is in some doubt; see the notes after the results.", "structure": {"cell": {"a": 15.82, "b": 4.223, "c": 11.816, "beta": 126.1}, "sites": [["Eu", "4i", 0.1037, 0, 0.4488], ["Eu", "4i", 0.233, 0, 0.836], ["Zn", "4i", 0.0901, 0, 0.1547], ["Zn", "4i", 0.4571, 0, 0.1845], ["As", "4i", 0.1122, 0, 0.961], ["As", "4i", 0.3458, 0, 0.6979], ["As", "4i", 0.4198, 0, 0.3704]], "relaxed_in": "r²SCAN", "starting_structure": "a measured one from the Crystallography Open Database"}, "values": {"filled_shells": {"Eu 5d": {"electrons_per_atom": 1.7, "centre_eV": null, "lower_mark_eV": null, "upper_mark_eV": -1.3}, "Eu 4f": {"electrons_per_atom": 6.9, "centre_eV": -0.41, "lower_mark_eV": -0.5, "upper_mark_eV": -0.3}, "Zn 3d": {"electrons_per_atom": 10.0, "centre_eV": -8.04, "lower_mark_eV": -8.2, "upper_mark_eV": -7.8}, "As 4s": {"electrons_per_atom": 1.6, "centre_eV": -11.45, "lower_mark_eV": -12.5, "upper_mark_eV": -7.6}, "As 4p": {"electrons_per_atom": 4.1, "centre_eV": -3.25, "lower_mark_eV": -5.9, "upper_mark_eV": -1.7}}, "states_at_the_fermi_level_per_eV_per_atom": 0.15, "mean_states_per_eV_per_atom_in_ranges_from_the_fermi_level": {"−1.5 to 0 eV": 1.4, "−0.3 to 0 eV": 0.77, "0 to 0.3 eV": 0.25, "0 to 1.5 eV": 0.33}, "shares_at_the_fermi_level_percent": {"Eu 4f": 48, "As 4p": 23, "Eu 5d": 18, "As 4s": 3, "the rest": 8}, "states_at_the_fermi_level_per_eV_per_atom_of_its_element": {"Eu 5d": 0.095, "Eu 4f": 0.26, "Zn 3d": 0.003, "As 4s": 0.01, "As 4p": 0.082}}, "ground_state": {"method": "r²SCAN", "program": "our DFT code", "energy_above_hull_meV_per_atom": 4, "magnetic_order": "ferromagnetic", "kind_of_order_is_decided_in_this_method": false}, "notes_on_the_results": {"notes": ["Part of Eu 5d lies far down, among the s bands, which pull its lower mark down to −11.6 eV, and can pull its centre too, which comes out at −4.32 eV, so neither is given as a value.", "Within 1.5 eV of the Fermi level the density of states, per eV and atom and averaged over about 0.1 eV, is highest (7.34) at −0.40 eV. It stays above half of that from −0.53 to −0.28 eV. Within 1.5 eV of the Fermi level it is lowest (0.058) at −1.00 eV.", "The remaining notes are on the crystal's structure and ground state.", "The magnetic order is undecided, since the lowest states are too close to rank with confidence.", "r²SCAN puts europium's filled 4f states too high, which often closes a gap, and then makes its magnetic order unreliable. In that functional the crystal's electrons nearly fill whole bands, so the real one may well be a semiconductor."]}, "run_times": {"this_property": ["Our DFT code, r²SCAN single point with density of states (14 atoms, 9×9×9 k-mesh, 17×17×17 k-mesh for the density of states, spin-polarised): 14 min on 16 vCPUs (AMD EPYC)."]}}